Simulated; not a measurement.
{"formula": "Rb2Cd(CO3)2", "space_group": "R-3m", "property": "spin–orbit splittings at the band edges", "method": {"name": "r²SCAN with spin–orbit coupling", "program": "dft", "known_error": "In our tests on 11 semiconductors with no atom heavier than tellurium, r²SCAN's split-off energies were typically 5% under the measured ones (in Carrier and Wei, arXiv:cond-mat/0403409), while its gaps are usually too narrow, and its spin splittings have had only one test against measurement (Sakano et al., arXiv:1205.3005)."}, "notes": ["The bands, and so the gap, were made self-consistent with spin–orbit coupling, with no atom moved.", "The crystal has an inversion, which with time reversal keeps every level twofold, so no band's spins are split.", "The remaining notes are on the crystal's structure and ground state.", "The gap in r²SCAN is typically 20 to 30% too narrow, by our tests."], "structure": {"cell": {"a": 5.425, "c": 18.507}, "sites": [["Rb", "6c", 0, 0, 0.2093], ["Cd", "3a", 0, 0, 0], ["C", "6c", 0, 0, 0.4059], ["O", "18h", 0.1374, 0.8626, 0.5924]], "relaxed_in": "r²SCAN", "starting_structure": "a calculated one, made by putting other elements into a structure from the Materials Project or the Crystallography Open Database and relaxing it with the learned potential PET-OMat"}, "values": {"r²SCAN_gap_without_the_coupling_eV": 3.39, "r²SCAN_gap_with_the_coupling_eV": 3.39, "valence_top_at": "Γ", "conduction_bottom_at": "Γ", "valence_spin_splitting_meV": 0, "valence_spin_splitting_coefficient_α_eV_Å": 0, "conduction_spin_splitting_meV": 0, "conduction_spin_splitting_coefficient_α_eV_Å": 0}, "ground_state": {"method": "r²SCAN", "program": "dft", "energy_above_hull_meV_per_atom": 9, "magnetic_order": "none"}, "notes_on_the_results": {"notes": ["Without the coupling, neither edge is a threefold level that lies clear of the other bands, so no split-off energy is given."]}, "run_times": {"this_property": ["r²SCAN+SOC single point with band energies (11 atoms, 108 k-points, with a search for the band edges over many further k-points): 8 s on 16 vCPUs (Intel Xeon)."]}}